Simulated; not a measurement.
{"formula": "AgBr", "space_group": "Fm-3m", "property": "the optical frequencies, with the atoms that move in each", "method": {"name": "lattice dynamics at Γ, starting from the crystal as relaxed in r²SCAN+D4", "program": "our DFT code", "run_in": "r²SCAN+D4", "as_run": ["Our DFT code calculated the vibrations at Γ from displacements in r²SCAN+D4, for the relaxed crystal."], "in_general": "The harmonic frequencies at the zone centre of the primitive cell are calculated in the ground state's own method and magnetic order, for a metal or an insulator. They leave out the longitudinal shift, anharmonicity and the rest of the zone, so they can't show that a crystal is stable. Against 15 or more crystals' measurements, r²SCAN's and HSE06's highest frequency was typically 2 or 3% off, more if soft. Our DFT code gives the force constants, or VASP the forces on displaced atoms, from which our own scripts take them. The scripts impose the crystal's symmetry and the acoustic sum rule, and find the modes."}, "notes": ["Our DFT code calculated the vibrations at Γ from displacements in r²SCAN+D4, for the relaxed crystal."], "values": {"lowest_optical_vibration_at_Γ_in_cm⁻¹": 88, "highest_vibration_at_Γ_without_the_longitudinal_shift_in_cm⁻¹": 88}, "structure": {"cell": {"a": 5.753}, "sites": [["Ag", "4a", 0, 0, 0], ["Br", "4b", 0.5, 0.5, 0.5]], "relaxed_in": "r²SCAN+D4", "starting_structure": "a measured one from the Crystallography Open Database"}, "notes_on_the_results": {"notes": ["Optical vibrations at Γ in cm⁻¹: 88 (×3). Its kinetic energy is 57% Br and 43% Ag. In a polar crystal these are the transverse frequencies.", "Each element's frequency in cm⁻¹, if one of its atoms moved in every primitive cell, all in step, with the other atoms held, as a root mean square over sites and directions: Ag 57 and Br 67. The root mean square of all the frequencies at Γ, with the three acoustic ones as zero, is 62 cm⁻¹."]}, "run_times": {"this_calculation": ["Our DFT code, r²SCAN+D4 finite-difference Γ-point phonons with their ground state (2 atoms, 6×6×6 k-mesh): 3 s on 4 vCPUs (Intel Xeon)."]}}